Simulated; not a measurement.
{"formula": "Th6RuTe2", "space_group": "P-62m", "property": "optical response and colour of a metal", "method": {"name": "r²SCAN+rVV10", "program": "dft", "known_error": "In our tests on 21 metals, its reflectance near 633 nm missed the measured one by 4 percentage points in the median, but by 19 to 28 in copper, TiN and AuAl₂, and in an earlier test by 38 in VN."}, "notes": ["The spectrum is that of independent particles, without local fields or spin–orbit coupling. The free electrons' damping isn't calculated, but taken as 0.1 eV. The transitions between bands are smeared by 0.1 eV, and their lifetimes, which would smooth peaks and dips, are left out.", "A reflectance is a flat surface's at normal incidence, and the colour is that of its mirror reflection in daylight. They and ε are means over polarisations. The film is free-standing and has that mean ε, and the sunlight is AM1.5G. The sphere is far smaller than the wavelength, and a value for a range is a mean over photon energy.", "The lowest plasmon is taken as the first energy at which ε₁ rises through zero with an ε₂ under 2, or under 5 if that zero is sharp. The strongest peak of energy loss can lie far higher. Over 8 eV ε₁ often grazes zero, so the plasmon can be many eV wide, and another zero could have counted. Its energy hasn't been tested against measurement."], "structure": {"cell": {"a": 8.743, "c": 3.871}, "sites": [["Th", "3f", 0.4174, 0, 0], ["Th", "3g", 0.7576, 0, 0.5], ["Ru", "1a", 0, 0, 0], ["Te", "2d", "1/3", "2/3", 0.5]], "relaxed_in": "r²SCAN+rVV10", "starting_structure": "a calculated one from the Alexandria database"}, "values": {"unscreened_plasma_energy_of_free_electrons_eV": 3.38, "least_unscreened_plasma_energy_over_polarisations_eV": 2.77, "polarisation_of_plasmon_and_onset": "along c", "lowest_plasmon_eV": 14.56, "interband_onset_eV": null, "reflectance_percent": {"450 nm": 56, "550 nm": 67, "633 nm": 72, "650 nm": 72}, "permittivity_at_633_nm": {"ε1": -16, "ε2": 22}, "interband_ε2": {"0.5 eV": 125, "0.75 eV": 80, "1 eV": 59, "1.25 eV": 47, "1.5 eV": 40, "2 eV": 20, "3 eV": 12, "5 eV": 9.3}, "plasmonic_quality_−ε1/ε2_at_633_nm": 0.74, "colour_CIELAB": {"L*": 85, "a*": 2, "b*": 10, "C*": 10}, "sunlight_absorbed_by_an_opaque_piece_percent": 32, "daylight_through_a_10_nm_film_percent": 25, "width_of_hyperbolic_range_eV": 0.0, "absorption_of_a_small_sphere_in_water_um2_per_um3": {"400 to 700 nm": 17, "700 to 1350 nm": 3.2}, "mean_interband_ε2_from_800_to_2500_nm": 65}, "ground_state": {"method": "r²SCAN+rVV10", "program": "dft", "energy_above_hull_meV_per_atom": 12, "magnetic_order": "none"}, "notes_on_the_results": {"notes": ["The free electrons' plasma energy is 3.38 eV (2.8 across c and 4.3 along c). The plasmon is given for light polarised along c, where the crystal conducts best. With the transitions between bands, the lowest plasmon lies at 14.56 eV, where that polarisation's ε₁ rises through zero and ε₂, with the free electrons' part, is 0.69.", "For light polarised along c, the ε₂ of the transitions between bands is already over 1 at 0.3 eV, the lowest energy that is looked at, so no onset is given. A clear window, in which it stays under 1 just above the plasmon, is looked for only where the plasmon lies under 5 eV.", "At 633 nm, by axis, ε is −12 + 24i across c and −24 + 18i along c. Depending on the polarisation, it reflects 67% across c and 80% along c, a contrast of 13 points.", "The absorption of a small sphere of it in water has no strong, clear peak between 0.5 and 5 eV, but rises to 55 μm² per μm³ by 5 eV. The sphere's plasmon needs ε₁ near −3.5 and a small ε₂."]}, "run_times": {"this_property": ["r²SCAN+rVV10 single point with independent-particle optics (9 atoms, 275 k-points, 208 bands, k·p interpolation between the k-points): 87 s on 4 vCPUs (AMD EPYC)."]}}